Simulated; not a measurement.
{"formula": "Y2Cu3ZnGa4", "space_group": "P-4m2", "property": "relaxed structure and formation energy", "method": {"name": "r²SCAN", "program": "dft", "known_error": "On alloys and other crystals with few anions or none in our tests, it missed measured formation enthalpies by 0.05 eV per atom and volumes by 1.5% on average. Its competing phases and elements may have used any of our builds. Put on one zero, their energies agreed within 0.13 meV per atom in nine of ten, but about one magnetic run in fifty ended in another state."}, "notes": ["A learned potential took the relaxation's first steps, and DFT finished it. No distortion of lower symmetry was looked for, except any that an order of spins or orbitals brings, so the crystal may be unstable against one.", "The hull is built from a list of measured and predicted phases of these elements, in the same method. Most of those were relaxed by a learned potential and then loosely by DFT, which in a few left the potential's cell as it was.", "In our tests the cohesive energies of 22 transition metals missed by 0.4 eV per atom on average, and a compound carries its elements' errors in proportion.", "The states at the Fermi level are averaged over about 0.1 eV.", "A label such as Cu1 counts that element's sites, in the structure's order.", "The formation energy is relative to hcp Y (ferromagnetic in r²SCAN, unlike the real metal; the moments lower that metal by about 40 meV per Y atom), fcc Cu, hcp Zn and α-Ga.", "Our list of phases has no other structure of this formula, so none was compared."], "values": {"formation_energy_eV_per_atom": -0.505, "energy_above_hull_meV_per_atom": 0, "cohesive_energy_eV_per_atom": 3.78, "band_gap_eV": 0.0, "states_at_fermi_level_per_eV_per_atom": 0.36, "unenhanced_sommerfeld_coefficient_mJ_per_K2_per_mol_of_atoms": 0.84, "density_g_per_cm3": 6.95, "volume_Å3_per_atom": 17.03, "magnetic_order": "none", "dimensions_of_bonding": 3, "is_polar": false, "nearest_neighbours_Å": {"Cu–Ga": 2.35, "Zn–Ga": 2.48, "Y–Ga": 3.11}, "neighbours": {"Y": "8 Ga (4 at 3.11 and 4 at 3.26 Å), 6 Cu (4 at 3.13 and 2 at 3.28 Å) and 2 Zn at 3.28 Å", "Cu1": "4 Ga at 2.48 Å, 4 Zn at 2.89 Å and 4 Y at 3.28 Å [distorted cuboctahedron]", "Cu2": "5 Ga (1 at 2.35 and 4 at 2.44 Å) and 4 Y at 3.13 Å", "Zn": "4 Ga at 2.48 Å, 4 Cu at 2.89 Å and 4 Y at 3.28 Å [distorted cuboctahedron]", "Ga1 and Ga2": "4 Cu at 2.44 Å, 4 Ga at 2.89 Å and 4 Y at 3.26 Å [distorted cuboctahedron]", "Ga3": "3 Cu (1 at 2.35 and 2 at 2.48 Å), 2 Zn at 2.48 Å and 4 Y at 3.11 Å"}, "shortest_distances_of_other_pairs_Å": {"Cu–Cu": 3.94}, "lowest_mixture_of_other_formulas": [{"formula": "Y2Cu3Ga5", "space_group": "Ibam", "share_of_atoms": 0.727, "formation_energy_eV_per_atom": -0.536, "structure_is_from": "Alexandria"}, {"formula": "YCu2Zn3", "space_group": "P6/mmm", "share_of_atoms": 0.164, "formation_energy_eV_per_atom": -0.342, "structure_is_by_analogy": true}, {"formula": "YCu3Ga2", "space_group": "Cmmm", "share_of_atoms": 0.054, "formation_energy_eV_per_atom": -0.417, "structure_is_by_analogy": true}, {"formula": "YZnGa", "space_group": "P6_3mc", "share_of_atoms": 0.054, "formation_energy_eV_per_atom": -0.677, "structure_is_by_analogy": true}], "energy_above_that_mixture_meV_per_atom": 0}, "structure": {"cell": {"a": 4.086, "c": 10.2}, "sites": [["Y", "2g", 0, 0.5, 0.2513], ["Cu", "1a", 0, 0, 0], ["Cu", "2g", 0, 0.5, 0.6313], ["Zn", "1b", 0.5, 0.5, 0], ["Ga", "1c", 0.5, 0.5, 0.5], ["Ga", "1d", 0, 0, 0.5], ["Ga", "2g", 0, 0.5, 0.8618]], "relaxed_in": "r²SCAN", "before_relaxation": {"source": "a calculated one from the Alexandria database", "space_group": "P-4m2", "cell": {"a": 4.141, "c": 10.23}, "sites": [["Y", "2g", 0, 0.5, 0.2507], ["Cu", "1a", 0, 0, 0], ["Cu", "2g", 0, 0.5, 0.6304], ["Zn", "1b", 0.5, 0.5, 0], ["Ga", "1c", 0.5, 0.5, 0.5], ["Ga", "1d", 0, 0, 0.5], ["Ga", "2g", 0, 0.5, 0.8614]]}}, "notes_on_the_results": {"notes": ["The relaxed crystal is itself among the listed phases, one from Alexandria.", "No lower state came from starting with parallel or opposed spins."]}, "run_times": {"relaxation_and_ground_state": ["The learned potential PET-MAD, first guess at the structure, which DFT may not use (10 atoms): 10 s on 4 vCPUs (AMD EPYC).", "r²SCAN single point, 10 runs: from 10 s (10 atoms, 216 k-points, light settings) to 55 s (20 atoms, 98 k-points, spin-polarised, light settings) on 4 vCPUs (AMD EPYC), summing to 4.3 min.", "r²SCAN single point, 2 runs (20 atoms, 108 k-points, spin-polarised, light settings): 25 s each on 16 vCPUs (AMD EPYC).", "r²SCAN relaxation (10 atoms, 256 k-points, 5 steps): 14 s on 16 vCPUs (AMD EPYC).", "r²SCAN single point with band energies (10 atoms, 256 k-points, bands at 148 k-points): 13 s on 16 vCPUs (AMD EPYC).", "Together these used 38 vCPU-minutes."]}}